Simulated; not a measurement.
{"formula": "Sc4CuAu2Ga", "space_group": "R-3m", "property": "Bader charges", "method": {"name": "r²SCAN, with Bader's analysis of the density", "program": "our DFT code", "known_error": "In our tests on over 100 crystals, our DFT code's and VASP's mean charges of an element differed by 0.01 e in the median, and by about 0.3 e at most, in perchlorates, where our DFT code's match a calculation with all the electrons."}, "notes": ["A Bader charge is not an oxidation state: in a salt it's usually smaller, and in an alloy it also counts how the atoms share the space.", "Our own script averages the atoms' charges, and gives any maximum of the density on a bond between two like atoms of a non-metal or metalloid to those atoms.", "Electrons between the atoms, as in an electride, count as an atom's unless the density has a maximum there.", "The values leave out spin–orbit coupling."], "values": {"mean_charges_e": {"Sc": 1.58, "Cu": -1.15, "Au": -2.02, "Ga": -1.12}, "mean_basin_volumes_Å3": {"Sc": 11.4, "Cu": 21.4, "Au": 29.6, "Ga": 23.7}}, "structure": {"cell": {"a": 4.729, "c": 23.178}, "sites": [["Sc", "6c", 0, 0, 0.1228], ["Sc", "6c", 0, 0, 0.373], ["Cu", "3a", 0, 0, 0], ["Au", "6c", 0, 0, 0.2497], ["Ga", "3b", 0, 0, 0.5]], "relaxed_in": "r²SCAN", "starting_structure": "a calculated one from the Alexandria database"}, "ground_state": {"method": "r²SCAN", "program": "our DFT code", "energy_above_hull_meV_per_atom": 36, "magnetic_order": "none"}, "run_times": {"this_property": ["Our DFT code, r²SCAN single point with Bader charges (8 atoms, 784 k-points): 24 s on 4 vCPUs (AMD EPYC)."]}}